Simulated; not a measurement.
{"property": "hyperfine couplings of a paramagnetic defect, as ESR and ENDOR would see them", "host": "monoclinic HfO₂", "formula": "HfO2", "defect": "S on a site of O", "symbol": "S_O", "charge": 3, "spin_S": "1/2", "lies_on": "site 2 of O's 2 kinds (3 Hf at a mean 2.08 Å in the crystal)", "method": "Every coupling is calculated by DFT, and not measured, in the plane-wave PAW program VASP 6.6.1 (a patched build), with the tensors as in Szász, Hornos, Marsman and Gali (Phys. Rev. B 88, 075202). Each is under its method's name: the screened hybrid HSE06; DD-PBE0, an unscreened hybrid with a share of 1/ε∞ = 0.22 of exact exchange (with ε∞ from r²SCAN in our DFT code); the meta-GGA r²SCAN; or the GGA PBEsol. With less exact exchange a trapped carrier tends to spread further. The cell has 144 sites, on r²SCAN's lattice from our DFT code, with the Γ point alone, a cutoff of 400 eV and the PAW files Hf_sv, O and S_GW. The starting structure and the spin came from an earlier search over sites, shapes and spins, in r²SCAN and HSE06 in our DFT code. HSE06 relaxed it at that spin, aiming at forces under 0.05 eV/Å. Each method was then made self-consistent at that one structure and spin, from HSE06's orbitals. The contact term includes VASP's perturbative term for the core's polarisation at O, which VASP finds with a GGA's potential in every method. It leaves out the frozen core's polarisation at Hf and S. No quadrupole coupling is given for Hf, as the field gradient there depends too much on the PAW file or on spin–orbit coupling. The calculation is scalar-relativistic, with no spin–orbit coupling, and so has no g shift and no orbital term. It has no vibrations either. Nuclear spins, moments and abundances are from EasySpin's table, after Stone (IAEA INDC(NDS)-0658 and 0650).", "lab_check": "For nuclei other than transition-metal guests' own, the method passed its check against 73 measured couplings of 45 centres: HSE06's median error in a coupling's size was 7%, with 65 within 30%. DD-PBE0's was 7%, r²SCAN's 10% and PBEsol's 19%. HSE06's median error in 16 measured quadrupole couplings' sizes was 8%, and 58 of 71 centres had the point group of their source's model. Signs weren't checked, and many of the measured values were read from abstracts or from others' tables. Another 8 measured centres have no finished calculation.", "known_error": "In tests in HSE06 on a few centres, the largest coupling of the atom with the most spin changed by up to 7% in a cell twice as large (5 centres, in SiC, AlN, Si₃N₄ and HfO₂), by up to 3% with a higher cutoff and finer grids (9 centres), and by under 1% when relaxed further (10). In the first two of those tests, weaker couplings changed by up to 11% and 6%. All of those were at the Γ point. For five more centres in smaller cells of InGaZnO₄, In₂O₃ and ZnO, three of them at a mean-value point, the higher cutoff and finer grids changed none by over 4%. In narrower gaps the spin reaches further, and the errors are larger: for Se⁺ in Si, in PBEsol, 512 sites on a mesh changed the nearest Si's coupling by about 20%, and a weaker one by over a factor of two. Each PAW file was tested on a few small radicals or free ions, against all-electron X2C in PySCF in the same functional, with the coupling's operator by our own code. Each isotope below has VASP's error in a for the worst test with s-like spin, and for the worst with pure p or d spin, whose a comes from polarisation alone, where there was such a test. Those errors are percentages of the all-electron HSE06 value, and a positive one lies on the side away from zero. With p or d spin, much of r²SCAN's and PBEsol's difference from HSE06 in a is this error in the core's treatment, so b and the atoms' spins compare the functionals more fairly. The field gradients weren't tested in that way. Quadrupole couplings of B, Zn, Ga, Ge and In may be somewhat off. Searching 61 defects again, with three times the random moves, found a lower state at 7 of their 183 stable charges (4%).", "definitions": "Couplings are for H = S·A·I, with the state's whole spin S, and include the sign of the isotope's magnetic moment. The isotropic part a is the contact term. The axial part b is half of the dipolar principal value of largest size, so an axial tensor has a + 2b along its axis and a − b across it. At g = 2, 28.0 MHz splits a line by 1 mT. Vzz is the electric field gradient's principal value of largest size, and η is |Vxx − Vyy|/|Vzz|. In the methods other than HSE06, b and Vzz are from the principal values whose axes lie nearest to HSE06's. An atom's spin is the net spin, in electrons, of all the space that is nearer to it than to any other atom, so a vacancy's is shared among its neighbours. The parts by angular momentum are those within its PAW sphere, which misses much of a diffuse orbital and can take in some of a neighbour's. Places are in Å from the defect's middle. They and the axes are in the Cartesian frame of the primitive cell below. A small v is a vacancy.", "notes": ["In the search this charge was never the lowest, at any Fermi level in the gap, so it would be seen only out of equilibrium, as after light or irradiation."], "structure_in_HSE06": {"in_words": "One S lies between the sites, with 2 O at 1.70 to 1.98 Å and 3 Hf at 2.49 to 2.84 Å. A 3-fold site of O is empty, 1.53 Å from the S.", "atoms_as_element_x_y_z_spin": ["S -0.05 -0.40 0.65 0.50", "O 0.47 -1.99 0.33 0.14", "O -0.28 1.17 1.83 0.15", "O -1.98 0.88 -1.50 0.02", "Hf -0.71 -0.33 -2.66 0.00", "Hf -1.25 2.12 0.11 0.02", "Hf 2.16 -0.65 -0.44 0.00", "O 1.06 -1.24 -2.13 0.01", "O 0.13 -1.39 2.97 0.09", "Hf -1.64 -0.31 2.72 0.00", "O 0.62 2.88 0.25 0.01", "O 0.48 1.24 -3.19 0.00", "O -2.29 -1.80 1.29 0.00", "O 2.54 0.82 1.00 0.01", "O -1.74 -1.80 -1.34 0.01", "O -2.70 0.82 1.08 0.00"]}, "spin_on_all_atoms_by_element": {"HSE06": {"Hf": 0.04, "O": 0.47, "S": 0.5}, "DD-PBE0": {"Hf": 0.04, "O": 0.47, "S": 0.49}, "r²SCAN": {"Hf": 0.04, "O": 0.48, "S": 0.48}, "PBEsol": {"Hf": 0.06, "O": 0.5, "S": 0.45}}, "isotopes": {"³³S": {"I": "3/2", "γ/2π_MHz/T": 3.272, "Q_barn": -0.0678, "natural_abundance_percent": 0.76, "tests_on_radicals": {"with s-like spin": {"all_electron_a_in_HSE06_MHz": 230, "VASP's_error_percent": {"HSE06": 1, "r²SCAN": -3, "PBEsol": 3}}, "with pure p spin": {"all_electron_a_in_HSE06_MHz": 34.3, "VASP's_error_percent": {"HSE06": -1, "r²SCAN": -18, "PBEsol": 18}}, "VASP's_error_in_b_in_HSE06_percent": 0}}, "¹⁷O": {"I": "5/2", "γ/2π_MHz/T": -5.774, "Q_barn": -0.0256, "natural_abundance_percent": 0.038, "tests_on_radicals": {"with s-like spin": {"all_electron_a_in_HSE06_MHz": -275, "VASP's_error_percent": {"HSE06": 3, "r²SCAN": 15, "PBEsol": 6}}, "with pure p spin": {"all_electron_a_in_HSE06_MHz": -58.8, "VASP's_error_percent": {"HSE06": 5, "r²SCAN": 69, "PBEsol": 19}}, "VASP's_error_in_b_in_HSE06_percent": 2}}, "¹⁷⁷Hf": {"I": "7/2", "γ/2π_MHz/T": 1.728, "Q_barn": 3.37, "natural_abundance_percent": 18.6, "tests_on_radicals": {"with pure d spin": "none", "with s-like spin": {"all_electron_a_in_HSE06_MHz": 511, "VASP's_error_percent": {"HSE06": 10, "r²SCAN": 10, "PBEsol": 12}}, "VASP's_error_in_b_in_HSE06_percent": -7}}}, "about_the_shells": "No symmetry was imposed on the runs. The approximate point group has those of the crystal's operations that keep the nearby atoms within 0.07 Å (0.2 Å in a flexible network, if its bonds match), and the main spins and their couplings within 15%, in HSE06 or on a mesh if one was run. Spins and tensors are averaged over it, since the supercell and its k-point often have less symmetry than the defect. Where they split like nuclei by more than that, the group found is too low. A shell is the nuclei of one element that lie about as far from the defect's middle and whose principal values match within about 5% of the largest, by symmetry or by chance. Its values are their mean, and its place, neighbours and axis are those of one of them. Only the defect's own atoms, those with the most spin and the most strongly coupled are given, and none that lies nearly as close to the defect's image in the next cell. The values are for one frozen structure, whose spin can be gathered on fewer atoms than ESR finds. A real centre that hops or tunnels between like distortions shows their average, and one on another of the host's sites may differ.", "approximate_point_group": "C1", "shells": [{"nucleus": "³³S", "count": 1, "role": "the defect's own and the one with the most spin in HSE06", "place_Å": "-0.05 -0.40 0.65", "neighbours": "2 O at 1.70 to 1.98 Å and 3 Hf at 2.49 to 2.84 Å", "spin_on_each_atom": {"HSE06": 0.498, "DD-PBE0": 0.494, "r²SCAN": 0.479, "PBEsol": 0.447}, "spin_in_its_sphere_in_HSE06": {"s": 0.048, "p": 0.297, "d": 0.016}, "isotropic_a_MHz": {"HSE06": 225, "DD-PBE0": 221, "r²SCAN": 237, "PBEsol": 200}, "axial_b_MHz": {"HSE06": 52.1, "DD-PBE0": 51.6, "r²SCAN": 49.4, "PBEsol": 45.2}, "principal_values_in_HSE06_MHz": [329, 178, 169], "axis_of_b_in_HSE06": "0.45 -0.13 0.88", "quadrupole_coupling_eQVzz/h_MHz": {"HSE06": -51.2, "DD-PBE0": -50.9, "r²SCAN": -49.5, "PBEsol": -47.3}, "η_in_HSE06": 0.95}, {"nucleus": "¹⁷O", "count": 1, "place_Å": "-0.28 1.17 1.83", "from_the_nearest_atom_with_the_most_spin_Å": 1.98, "neighbours": "1 S at 1.98 Å and 3 Hf at 2.12 to 2.20 Å", "spin_on_each_atom": {"HSE06": 0.146, "DD-PBE0": 0.145, "r²SCAN": 0.141, "PBEsol": 0.126}, "spin_in_its_sphere_in_HSE06": {"s": 0.005, "p": 0.117}, "isotropic_a_MHz": {"HSE06": -39.4, "DD-PBE0": -38.1, "r²SCAN": -44.1, "PBEsol": -28.3}, "core's_part_of_a_in_HSE06_MHz": 19.3, "axial_b_MHz": {"HSE06": -24.0, "DD-PBE0": -23.7, "r²SCAN": -23.1, "PBEsol": -19.4}, "principal_values_in_HSE06_MHz": [-87.5, -16.1, -14.7], "axis_of_b_in_HSE06": "-0.38 0.90 0.20", "quadrupole_coupling_eQVzz/h_MHz": {"HSE06": -4.75, "DD-PBE0": -4.73, "r²SCAN": -4.86, "PBEsol": -4.34}, "η_in_HSE06": 0.14}, {"nucleus": "¹⁷O", "count": 1, "place_Å": "0.47 -1.99 0.33", "from_the_nearest_atom_with_the_most_spin_Å": 1.7, "neighbours": "1 S at 1.70 Å and 3 Hf at 2.21 to 2.33 Å", "spin_on_each_atom": {"HSE06": 0.138, "DD-PBE0": 0.137, "r²SCAN": 0.137, "PBEsol": 0.132}, "spin_in_its_sphere_in_HSE06": {"s": 0.003, "p": 0.113}, "isotropic_a_MHz": {"HSE06": -22.2, "DD-PBE0": -21.6, "r²SCAN": -31.2, "PBEsol": -18.8}, "core's_part_of_a_in_HSE06_MHz": 19.7, "axial_b_MHz": {"HSE06": -25.2, "DD-PBE0": -25.1, "r²SCAN": -25.0, "PBEsol": -22.1}, "principal_values_in_HSE06_MHz": [-72.7, 4.75, 1.32], "axis_of_b_in_HSE06": "0.09 0.63 0.77", "quadrupole_coupling_eQVzz/h_MHz": {"HSE06": -7.44, "DD-PBE0": -7.39, "r²SCAN": -7.35, "PBEsol": -6.6}, "η_in_HSE06": 0.14}, {"nucleus": "¹⁷O", "count": 1, "place_Å": "0.13 -1.39 2.97", "from_the_nearest_atom_with_the_most_spin_Å": 2.53, "neighbours": "3 Hf at 2.06 to 2.15 Å", "spin_on_each_atom": {"HSE06": 0.088, "DD-PBE0": 0.089, "r²SCAN": 0.093, "PBEsol": 0.097}, "spin_in_its_sphere_in_HSE06": {"s": 0.004, "p": 0.072}, "isotropic_a_MHz": {"HSE06": -26.9, "DD-PBE0": -26.1, "r²SCAN": -30.3, "PBEsol": -19.7}, "core's_part_of_a_in_HSE06_MHz": 11.8, "axial_b_MHz": {"HSE06": -14.3, "DD-PBE0": -14.4, "r²SCAN": -15.0, "PBEsol": -14.8}, "principal_values_in_HSE06_MHz": [-55.6, -12.6, -12.6], "axis_of_b_in_HSE06": "-0.11 -0.47 0.88", "quadrupole_coupling_eQVzz/h_MHz": {"HSE06": 1.31, "DD-PBE0": 1.29, "r²SCAN": 1.22, "PBEsol": 1.25}, "η_in_HSE06": 0.55}, {"nucleus": "¹⁷⁷Hf", "count": 1, "place_Å": "2.16 -0.65 -0.44", "from_the_nearest_atom_with_the_most_spin_Å": 2.49, "neighbours": "6 O at 2.01 to 2.29 Å and 1 S at 2.49 Å", "spin_on_each_atom": {"HSE06": -0.001, "DD-PBE0": -0.001, "r²SCAN": -0.002, "PBEsol": 0.002}, "spin_in_its_sphere_in_HSE06": {"d": -0.002}, "isotropic_a_MHz": {"HSE06": -9.06, "DD-PBE0": -8.78, "r²SCAN": -11.1, "PBEsol": -6.64}, "axial_b_MHz": {"HSE06": -0.91, "DD-PBE0": -0.89, "r²SCAN": -0.93, "PBEsol": -0.71}, "principal_values_in_HSE06_MHz": [-10.9, -8.97, -7.33]}, {"nucleus": "¹⁷⁷Hf", "count": 1, "place_Å": "-1.64 -0.31 2.72", "from_the_nearest_atom_with_the_most_spin_Å": 2.61, "neighbours": "7 O at 2.09 to 2.25 Å and 1 S at 2.61 Å", "spin_on_each_atom": {"HSE06": 0.003, "DD-PBE0": 0.003, "r²SCAN": 0.002, "PBEsol": 0.004}, "spin_in_its_sphere_in_HSE06": {"d": 0.001}, "isotropic_a_MHz": {"HSE06": -9.89, "DD-PBE0": -9.67, "r²SCAN": -10.1, "PBEsol": -7.74}, "axial_b_MHz": {"HSE06": 0.59, "DD-PBE0": 0.59, "r²SCAN": 0.52, "PBEsol": 0.47}, "principal_values_in_HSE06_MHz": [-10.6, -10.4, -8.7], "axis_of_b_in_HSE06": "-0.01 0.28 0.96"}, {"nucleus": "¹⁷O", "count": 1, "place_Å": "2.54 0.82 1.00", "from_the_nearest_atom_with_the_most_spin_Å": 2.89, "neighbours": "4 Hf at 2.10 to 2.26 Å", "spin_on_each_atom": {"HSE06": 0.015, "DD-PBE0": 0.015, "r²SCAN": 0.017, "PBEsol": 0.018}, "spin_in_its_sphere_in_HSE06": {"s": 0.001, "p": 0.01}, "isotropic_a_MHz": {"HSE06": -5.14, "DD-PBE0": -5.05, "r²SCAN": -6.07, "PBEsol": -4.55}, "core's_part_of_a_in_HSE06_MHz": 1.68, "axial_b_MHz": {"HSE06": -2.34, "DD-PBE0": -2.36, "r²SCAN": -2.74, "PBEsol": -2.67}, "principal_values_in_HSE06_MHz": [-9.81, -2.83, -2.77], "axis_of_b_in_HSE06": "0.80 0.60 -0.03", "quadrupole_coupling_eQVzz/h_MHz": {"HSE06": -0.99, "DD-PBE0": -0.98, "r²SCAN": -0.92, "PBEsol": -0.86}, "η_in_HSE06": 0.09}, {"nucleus": "¹⁷⁷Hf", "count": 1, "place_Å": "-1.24 -3.35 0.05", "from_the_nearest_atom_with_the_most_spin_Å": 3.23, "neighbours": "7 O at 2.02 to 2.24 Å and 1 S at 3.23 Å", "spin_on_each_atom": {"HSE06": 0.003, "DD-PBE0": 0.003, "r²SCAN": 0.004, "PBEsol": 0.004}, "spin_in_its_sphere_in_HSE06": {"p": 0.001, "d": 0.002}, "isotropic_a_MHz": {"HSE06": 7.56, "DD-PBE0": 7.78, "r²SCAN": 8.28, "PBEsol": 9.4}, "axial_b_MHz": {"HSE06": 1.03, "DD-PBE0": 1.05, "r²SCAN": 1.07, "PBEsol": 1.15}, "principal_values_in_HSE06_MHz": [9.63, 6.62, 6.42], "axis_of_b_in_HSE06": "0.86 0.47 -0.19"}], "agreement_between_methods": {"about": "Each is against HSE06. The overlap is 1 − Σ|s − s′|/Σ(|s| + |s′|) over all atoms, and is 1 where their spins are the same. The counts and the mean are over the shells above that have a principal value of 5 MHz or more in HSE06, and the mean is of the changes' sizes, in the principal value whose axis lies nearest to that of HSE06's largest. DD-PBE0 has nearly HSE06's share of exact exchange in this host, so their agreement is little test.", "DD-PBE0": {"overlap_of_the_atoms'_spins": 0.99, "shells_with_the_same_sign_of_a": "8 of 8", "same_strongest_shell": true, "mean_change_in_the_largest_principal_value_percent": 2}, "r²SCAN": {"overlap_of_the_atoms'_spins": 0.97, "shells_with_the_same_sign_of_a": "8 of 8", "same_strongest_shell": true, "mean_change_in_the_largest_principal_value_percent": 9}, "PBEsol": {"overlap_of_the_atoms'_spins": 0.92, "shells_with_the_same_sign_of_a": "8 of 8", "same_strongest_shell": true, "mean_change_in_the_largest_principal_value_percent": 16}}, "host_crystal": {"space_group": "P2_1/c", "primitive_cell_Å": ["5.1136 0.0000 -0.0068", "0.0000 5.1816 0.0000", "-0.8647 0.0000 5.2237"], "supercell_matrix": [[-1, 2, -1], [1, 2, 1], [2, -1, -1]], "nearest_image_Å": 12.4}, "run_times": ["a rough start in PBEsol or PBEsol+U, an HSE06 relaxation, and the couplings in HSE06 and then in the three other methods, in VASP (144 atoms): 4,231 s on 16 vCPUs (Intel Xeon)."]}